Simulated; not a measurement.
{"formula": "K2ScPaSe4", "space_group": "P2/m", "property": "band gap", "method": {"name": "HSE06, without phonons or spin–orbit coupling", "program": "dft", "known_error": "In our tests HSE06 left no gap in two magnets that are measured to have one of about 1 eV or more."}, "notes": ["The calculation keeps the crystal's symmetry, so it could miss a gap that needs orbitals or charges to order, or atoms to pair.", "The remaining notes are on the crystal's structure and ground state.", "Few compounds of Pa have been made, so a missing competing phase is likelier than usual.", "A partly filled 5f shell has several states in r²SCAN, and a calculation can end in one that is up to 0.1 eV per atom above the lowest, with another gap and another ranking of the magnetic orders.", "r²SCAN puts the filled 5f levels of protactinium too high and the empty ones too low, which can close a gap.", "r²SCAN+rVV10 can give a metal moments that are too large, or that the real one lacks, and can choose the wrong order."], "caution": "Some of these results are doubtful; see the notes after them.", "structure": {"cell": {"a": 7.093, "b": 4.043, "c": 7.982, "beta": 106.68}, "sites": [["K", "1a", 0, 0, 0], ["K", "1e", 0.5, 0.5, 0], ["Sc", "1f", 0, 0.5, 0.5], ["Pa", "1g", 0.5, 0, 0.5], ["Se", "2m", 0.2234, 0, 0.702], ["Se", "2n", 0.2493, 0.5, 0.2874]], "relaxed_in": "r²SCAN+rVV10", "starting_structure": "a calculated one from the Alexandria database"}, "values": {"band_gap_eV": 0.0}, "ground_state": {"method": "r²SCAN+rVV10", "program": "dft", "energy_above_hull_meV_per_atom": 33, "band_gap_eV": 0.0, "band_gap_with_spin_orbit_eV": 0.0, "magnetic_order": "antiferromagnetic"}, "notes_on_the_results": {"notes": ["HSE06's state is the lower of two that were found with the d or f orbitals filled differently, by 23 meV per atom.", "The remaining notes are on the crystal's structure and ground state.", "The ground state's moments on protactinium are the spins alone, without the orbital moments that spin–orbit coupling brings. The real moments on protactinium, and their order, may be quite different, or they may vanish."]}, "run_times": {"this_property": ["HSE06 single point with band energies, 2 runs (16 atoms, 40 k-points, bands at 8 k-points, spin-polarised): 7.3 to 14 min each on 32 vCPUs.", "PBEsol+U single point, 4 runs (16 atoms, 6 k-points, spin-polarised): 16 to 74 s each on 4 vCPUs (Intel Xeon), summing to 2.6 min.", "PBEsol+U search for the lowest filling of the orbitals (16 atoms, 6 k-points, spin-polarised, light settings): 37 s on 4 vCPUs (Intel Xeon).", "Together these used 12 vCPU-hours."]}}